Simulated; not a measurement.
{"formula": "La2CuGa3", "space_group": "P-6m2", "property": "electric field gradients and quadrupole couplings", "method": {"name": "r²SCAN", "program": "dft", "known_error": "In our tests on 74 crystals, 83 quadrupole couplings of various elements lay typically 10% from the measured ones, and within 25% four times in five, though small ones can be far off."}, "notes": ["The gradients are for atoms at rest. Vzz is the tensor's principal value of largest size. A coupling is the size of eQVzz/h, for the isotope's tabulated quadrupole moment Q (Stone, IAEA, INDC(NDS)-0833, 2021). A site's number counts its element's sites in the structure's order."], "caution": "Some of these results are doubtful; see the notes after them.", "values": {"sites": {"La": {"Vzz_1e21_V_per_m2": -4.1, "asymmetry": 0.0, "isotope": "139La", "quadrupole_coupling_size_MHz": 20.4, "highest_NQR_line_MHz": 4.37}, "Cu": {"Vzz_1e21_V_per_m2": 8.58, "asymmetry": 0.0, "Vzz_axis": "along c", "isotope": "63Cu", "quadrupole_coupling_size_MHz": 45.6, "highest_NQR_line_MHz": 22.8}, "Ga1": {"Vzz_1e21_V_per_m2": -0.59, "asymmetry": 0.0, "isotope": "69Ga", "quadrupole_coupling_size_MHz": 2.46, "highest_NQR_line_MHz": 1.23}, "Ga2": {"Vzz_1e21_V_per_m2": 5.53, "asymmetry": 0.0, "isotope": "69Ga", "quadrupole_coupling_size_MHz": 22.9, "highest_NQR_line_MHz": 11.4}, "Ga3": {"Vzz_1e21_V_per_m2": 1.21, "asymmetry": 0.0, "isotope": "69Ga", "quadrupole_coupling_size_MHz": 5.01, "highest_NQR_line_MHz": 2.51}}}, "structure": {"cell": {"a": 4.298, "c": 8.726}, "sites": [["La", "2g", 0, 0, 0.2378], ["Cu", "1c", "1/3", "2/3", 0], ["Ga", "1d", "1/3", "2/3", 0.5], ["Ga", "1e", "2/3", "1/3", 0], ["Ga", "1f", "2/3", "1/3", 0.5]], "relaxed_in": "r²SCAN", "starting_structure": "a guess, made by putting other elements into another crystal's structure, and relaxing or resizing it with learned potentials"}, "ground_state": {"method": "r²SCAN", "program": "dft", "energy_above_hull_meV_per_atom": 27, "magnetic_order": "none"}, "notes_on_the_results": {"notes": ["By Löwdin's projections, Cu's d orbitals hold 9.68 electrons, and dxy + dx²−y² − (dxz + dyz)/2 − dz² is −0.04, with z along the axis of Vzz. These counts move charge from anions to cations, so they compare only between sites with like neighbours, and to about 0.03 electron. A positive imbalance makes Vzz more positive, but uneven p orbitals, which aren't counted, often outweigh it.", "At La, Ga1, Ga2 and Ga3, a coarser mesh of k-points may change the gradient by up to a quarter, or by 0.04 × 10²¹ V/m² where it is small.", "The remaining notes are on the crystal's structure and ground state.", "The crystal's relaxation began in space group P3m1 with 6 atoms in the primitive cell, and ended within 0.03 Å of the higher symmetry of space group P-6m2."]}, "run_times": {"this_property": ["r²SCAN single point with electric field gradients (6 atoms, 3,087 k-points): 18 s on 16 vCPUs (AMD EPYC).", "r²SCAN single point with electric field gradients (6 atoms, 1,800 k-points): 40 s on 4 vCPUs (AMD EPYC).", "r²SCAN single point (6 atoms, 882 k-points): 31 s on 4 vCPUs (AMD EPYC).", "Together these used 9.5 vCPU-minutes."]}}